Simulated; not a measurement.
{"formula": "ZnIn2S4", "space_group": "P-3m1", "property": "band gap under pressure", "method": {"name": "r²SCAN+rVV10, from cells of slightly less and more volume with the shape and atoms relaxed, at 0 K", "program": "dft", "known_error": "In our tests of r²SCAN on nine mostly stiff crystals without moments, the gap's dE/d ln V was on average 1.0 eV from the measured one and its dE/dP 7 meV per GPa, though a soft crystal's error per GPa can be many times that."}, "notes": ["Its molecules, chains or layers are only weakly bound to one another, so the modulus, and any slope per GPa, is rough.", "The remaining notes are on the crystal's structure and ground state.", "A real form can lie above another if it is made at high pressure or temperature. DFT can also misrank two forms, as r²SCAN puts rutile above anatase, and hcp Co above bcc."], "caution": "Some of these results are doubtful; see the notes after them.", "structure": {"cell": {"a": 3.883, "c": 24.776}, "sites": [["Zn", "2d", "1/3", "2/3", 0.0421], ["In", "2c", 0, 0, 0.2316], ["In", "2d", "1/3", "2/3", 0.6068], ["S", "2d", "1/3", "2/3", 0.1835], ["S", "2d", "1/3", "2/3", 0.4388], ["S", "2d", "1/3", "2/3", 0.703], ["S", "2d", "1/3", "2/3", 0.9384]], "relaxed_in": "r²SCAN+rVV10", "starting_structure": "a measured one from the Crystallography Open Database"}, "values": {"gap_slope_with_pressure_meV_per_GPa": null, "gap_slope_with_log_volume_eV": null, "least_direct_gap_slope_with_log_volume_eV": -0.5, "hydrostatic_bulk_modulus_GPa": 33.7}, "ground_state": {"method": "r²SCAN+rVV10", "program": "dft", "energy_above_hull_meV_per_atom": 83, "band_gap_eV": 0.51, "magnetic_order": "none"}, "notes_on_the_results": {"notes": ["With 2% less and more volume (steps of 0.02 in ln V), and the shape and atoms relaxed, the pressure changes by +0.77 and −0.58 GPa, which is a bulk modulus of 33.7 GPa. Each 1% of volume changes a by 0.14% and c by 0.71%.", "The r²SCAN+rVV10 gap changes by −17 meV when squeezed and by +1 meV when stretched. Those make no single slope, as the top of the valence bands moves to another k-point when stretched. The squeezed side alone gives a dE/d ln V of 0.84 eV and the stretched side 0.03, and neither counts as a result.", "The least direct gap changes by +11 meV when squeezed and by −9 meV when stretched, so its dE/d ln V is −0.50 eV and its dE/dP is 14.8 meV per GPa.", "A slope of under 1 eV in the volume is within the method's error, so even its sign is unsure.", "The remaining notes are on the crystal's structure and ground state.", "The crystal's relaxation moved far from the starting structure.", "The crystal lies 83 meV per atom above another structure of this formula, one from the Materials Project in space group Fd-3m.", "At its size, the gap in r²SCAN+rVV10 is typically 20 to 40% too narrow, by our tests, and can be under half the real one."]}, "run_times": {"this_property": ["r²SCAN+rVV10 relaxation in a fixed cell, 7 runs (14 atoms, 144 k-points): from 10 s (4 steps) to 19 s (6 steps) on 16 vCPUs (AMD EPYC), summing to 98 s.", "r²SCAN+rVV10 single point with band energies, 3 runs (14 atoms, 144 k-points): from 6 s (bands at 28 k-points) to 10 s (bands at 27 k-points) on 16 vCPUs (AMD EPYC), summing to 24 s.", "Together these used 33 vCPU-minutes."]}}